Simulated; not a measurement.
{"formula": "CaFe3Si4O12", "space_group": "C2", "property": "refractive index and optical absorption", "method": {"name": "r²SCAN+U by independent particles, moved to HSE06's gap, without excitons, local fields, phonons or spin–orbit coupling", "program": "dft", "known_error": "We have no test on magnets, and in our tests on 54 other crystals with direct gaps over 1.2 eV, it missed the refractive index measured below the gap by 3% on average."}, "notes": ["In a magnet one shift for all transitions is crude, and those within an ion's own shell, which colour many such crystals, are missing.", "The onsets share the error of HSE06's gap. In our tests on 44 magnetic insulators of 3d metals, HSE06 missed the measured gap, mostly an edge of absorption, by 0.7 eV on average, and was usually too wide.", "The remaining notes are on the crystal's structure and ground state.", "In our tests on oxides, the gap in r²SCAN with a U missed measured ones by 0.5 eV on average, and was about as often too wide as too narrow.", "r²SCAN+U can choose the wrong magnetic order, or give one to a crystal that really has none."], "structure": {"cell": {"a": 9.795, "b": 9.069, "c": 5.246, "beta": 106.13}, "sites": [["Ca", "2a", 0, 0.0016, 0], ["Fe", "2a", 0, 0.6129, 0], ["Fe", "2b", 0, 0.4415, 0.5], ["Fe", "2b", 0, 0.7994, 0.5], ["Si", "4c", 0.2042, 0.2898, 1.0015], ["Si", "4c", 0.2087, 0.1099, 0.51], ["O", "4c", 0.1185, 0.4378, 0.8825], ["O", "4c", 0.1195, 0.615, 0.4034], ["O", "4c", 0.1249, 0.7958, 0.9086], ["O", "4c", 0.138, 0.954, 0.4193], ["O", "4c", 0.1473, 0.221, 0.2477], ["O", "4c", 0.1507, 0.1669, 0.7597]], "relaxed_in": "r²SCAN+U (U = 2.5 eV on Fe)", "starting_structure": "a calculated one from the Materials Project"}, "values": {"refractive_index_at_long_wavelengths": 1.75, "electronic_permittivity": 3.06, "refractive_index_at_589_nm": 1.77, "refractive_index_at_589_nm_by_polarisation": {"at 18° from a": 1.76, "along b": 1.77, "at 34° from c": 1.79}, "birefringence_at_long_wavelengths": 0.032, "birefringence_at_589_nm": 0.035, "abbe_number": 44, "onset_of_direct_absorption_at_1_per_μm_eV": 3.34, "onset_above_band_gap_eV": 0.18, "onset_of_direct_absorption_at_10_per_μm_eV": 6.48, "direct_absorption_at_589_nm_per_μm": 0, "efficiency_of_an_ideal_solar_cell_0.5_μm_thick_by_direct_absorption_percent": 1.1}, "ground_state": {"method": "r²SCAN+U", "program": "dft", "energy_above_hull_meV_per_atom": 7, "magnetic_order": "antiferromagnetic"}, "notes_on_the_results": {"notes": ["Every transition is moved up by 0.59 eV, which makes the least direct gap 3.16 eV, as in HSE06. That is also its band gap.", "The transition across r²SCAN+U's least direct gap is forbidden or nearly so: its Kane energy 2|p|²/m is under 0.01 eV. No transition at that point up to 3.0 eV higher has a mean Kane energy of 1 eV.", "Some polarisation reaches 1 per μm at 3.31 eV, and each has done so by 4.81 eV. But they don't all reach it at once until 5.41 eV.", "Up to 10 eV, the mean ε₂, smoothed by 0.1 eV, has a peak of 0.22 at 3.8 eV.", "Sunlight (AM1.5G) offers 1.2 mA/cm² above the band gap of 3.16 eV, of which a film 500 nm thick on a mirror, with no reflection at its front, absorbs 0.4. With only the radiative loss of a perfect absorber with that gap, a film's efficiency would be 1.1%."]}, "run_times": {"this_property": ["HSE06 single point with band energies (40 atoms, 20 k-points, bands at 6 k-points, spin-polarised): 2.8 min on 16 vCPUs (AMD EPYC).", "r²SCAN+U single point with independent-particle optics (40 atoms, 84 k-points, 290 bands, k·p interpolation between the k-points, spin-polarised): 3.5 min on 16 vCPUs (AMD EPYC).", "r²SCAN+U single point with independent-particle optics (40 atoms, 84 k-points, 1 k-point for the optics, 99 empty bands, spin-polarised): 4.8 min on 16 vCPUs (Intel Xeon).", "Together these used 3.0 vCPU-hours."]}}